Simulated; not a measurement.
{"formula": "NiMn3Am4O12", "space_group": "P-1", "property": "relaxed structure and formation energy", "method": {"name": "r²SCAN+U (U = 2.4 eV on Ni and 1.7 eV on Mn)", "program": "dft", "known_error": "On oxides and halides with a U in our tests, it missed measured formation enthalpies by 0.03 eV per atom and volumes by 1% on average."}, "notes": ["DFT took every step of the relaxation. No distortion of lower symmetry was looked for, except any that an order of spins or orbitals brings, so the crystal may be unstable against one.", "The values with spin–orbit coupling rest on a further run, with no atom moved and the spins started along c. All the others leave it out. With Pa to Cm we haven't tested the coupling's effect on the formation energy against measurement, and it can differ much between functionals and between programs.", "The hull is built from a list of measured and predicted phases of these elements, in the same method. Most of those were relaxed by a learned potential and then loosely by DFT, which in a few left the potential's cell as it was.", "The energies of the metals with a U, and of O₂, F₂ and Cl₂, each have a shift that is fitted to measured formation enthalpies.", "The density takes Am's mass number as 243.", "A label such as Mn1 counts that element's sites, in the structure's order.", "Our list of phases has no other structure of this formula, so none was compared.", "Nearly all the compounds of Am from which the hull is built are copies of like elements' compounds, so a missing competing phase is likelier than usual.", "A partly filled 5f shell has several states in r²SCAN, and a calculation can end in one that is up to 0.1 eV per atom above the lowest, with another gap and another ranking of the magnetic orders. In our tests against measurement, r²SCAN bound trivalent americium too weakly, by about 0.8 eV for each Am atom, and tetravalent by 0.4. So it can make americium divalent where it really isn't.", "The moments on americium are the spins alone, without the orbital moment. In trivalent americium, the usual kind, the orbital moment cancels the spin, so americium may really have no moment.", "Americium has no stable isotope, so this crystal is radioactive.", "r²SCAN+U can choose the wrong magnetic order, or give one to a crystal that really has none."], "caution": "Some of these results are doubtful; see the notes after them.", "structure": {"cell": {"a": 5.387, "b": 5.542, "c": 7.739, "alpha": 89.9, "beta": 90.42, "gamma": 90.7}, "sites": [["Ni", "1a", 0, 0, 0], ["Mn", "1b", 0, 0, 0.5], ["Mn", "1e", 0.5, 0.5, 0], ["Mn", "1h", 0.5, 0.5, 0.5], ["Am", "2i", 0.0058, 0.4513, 0.2468], ["Am", "2i", 0.4966, 0.9556, 0.2482], ["O", "2i", 0.0716, 0.9832, 0.7437], ["O", "2i", 0.205, 0.6865, 0.0336], ["O", "2i", 0.2054, 0.6789, 0.4628], ["O", "2i", 0.3046, 0.1872, 0.4647], ["O", "2i", 0.315, 0.2051, 0.0363], ["O", "2i", 0.4247, 0.4812, 0.7584]], "relaxed_in": "r²SCAN+U (U = 2.4 eV on Ni and 1.7 eV on Mn)", "before_relaxation": {"source": "a guess, made by putting other elements into another crystal's structure, with its cell estimated from like compounds, by learned potentials and a fit to DFT's volumes", "space_group": "P-1", "cell": {"a": 5.379, "b": 5.479, "c": 7.66, "alpha": 90.05, "beta": 90.08, "gamma": 90.16}, "sites": [["Ni", "1a", 0, 0, 0], ["Mn", "1b", 0, 0, 0.5], ["Mn", "1e", 0.5, 0.5, 0], ["Mn", "1h", 0.5, 0.5, 0.5], ["Am", "2i", 0.0178, 0.4336, 0.2455], ["Am", "2i", 0.486, 0.9382, 0.248], ["O", "2i", 0.0956, 0.9718, 0.7433], ["O", "2i", 0.2115, 0.6933, 0.0493], ["O", "2i", 0.2128, 0.6864, 0.4468], ["O", "2i", 0.2982, 0.1943, 0.4503], ["O", "2i", 0.3096, 0.2115, 0.0525], ["O", "2i", 0.3978, 0.4688, 0.7614]]}}, "values": {"formation_energy_eV_per_atom": -2.623, "energy_above_hull_meV_per_atom": 34, "band_gap_eV": 0.0, "states_at_fermi_level_per_eV_per_atom": 0.02, "unenhanced_sommerfeld_coefficient_mJ_per_K2_per_mol_of_atoms": 0.06, "density_g_per_cm3": 9.97, "volume_Å3_per_atom": 11.55, "magnetic_order": "ferrimagnetic", "kind_of_order_is_decided_in_this_method": true, "net_moment_μB_per_formula_unit": 10.99, "formation_energy_with_spin_orbit_eV_per_atom": -2.643, "band_gap_with_spin_orbit_eV": 0.0, "states_at_fermi_level_with_spin_orbit_per_eV_per_atom": null, "dimensions_of_bonding": 3, "is_polar": false, "nearest_neighbours_Å": {"Mn–O": 1.9, "Ni–O": 2.03, "Am–O": 2.34}, "neighbours": {"Ni": "6 O (2 at 2.03, 2 at 2.05 and 2 at 2.08 Å) [NiO₆ octahedron]", "Mn1 and Mn3": "6 O at 1.90 to 2.13 Å [MnO₆ octahedron, uneven bonds]", "Mn2": "6 O (2 at 1.91, 2 at 1.92 and 2 at 1.93 Å) [MnO₆ octahedron]", "Am1 and Am2": "8 O at 2.34 to 2.75 Å [2 more O at 3.09 to 3.17 Å]", "O1": "1 Mn at 1.92 Å, 1 Ni at 2.03 Å (Mn–O–Ni 157°) and 2 Am at 2.35 and 2.44 Å", "O2 and O5": "1 Mn at 1.92 to 1.93 Å, 1 Ni at 2.05 to 2.08 Å (Mn–O–Ni 150 to 152°) and 3 Am at 2.36 to 2.72 Å", "O3 and O4": "2 Mn at 1.90 to 2.13 Å (149° apart) and 3 Am at 2.34 to 2.75 Å", "O6": "2 Mn at 1.91 and 2.05 Å (156° apart) and 2 Am at 2.35 and 2.46 Å"}, "shortest_distances_of_other_pairs_Å": {"Ni–Am": 3.15, "Mn–Am": 3.17, "Am–Am": 3.82, "Ni–Mn": 3.84, "Mn–Mn": 3.84}, "lowest_mixture_of_other_formulas": [{"formula": "Am9O16", "space_group": "P-1", "share_of_atoms": 0.556, "formation_energy_eV_per_atom": -3.286, "structure_is_by_analogy": true}, {"formula": "Mn3O4", "space_group": "I4_1/amd", "share_of_atoms": 0.35, "formation_energy_eV_per_atom": -2.061}, {"formula": "NiO", "space_group": "Fm-3m", "share_of_atoms": 0.089, "formation_energy_eV_per_atom": -1.234, "structure_is_from": "the Materials Project"}, {"formula": "Ni", "share_of_atoms": 0.006}], "energy_above_that_mixture_meV_per_atom": 34}, "notes_on_the_results": {"notes": ["The states at the Fermi level are averaged over about 0.1 eV. Its bands overlap so little that this average may be what gives it most of them, so they and the Sommerfeld coefficient are only rough.", "Through its 6 O, Ni shares faces with 2 Am, edges with 4 Am, and corners with 6 Mn and 2 Am. Through its 6 O, Mn1 shares faces with 2 Am, edges with 4 Am, and corners with 2 Ni, 4 Mn (Mn–O–Mn 149°) and 2 Am. Through its 6 O, Mn2 shares faces with 2 Am, edges with 4 Am, and corners with 4 Ni, 2 Mn (Mn–O–Mn 156°) and 2 Am. Through its 6 O, Mn3 shares faces with 2 Am, edges with 4 Am, and corners with 6 Mn (Mn–O–Mn 149 to 156°) and 2 Am. Through its 8 O, Am1 shares faces with 1 Ni and 1 Mn, edges with 4 Mn and 4 Am, and corners with 1 Ni, 1 Mn and 6 Am. Through its 8 O, Am2 shares faces with 2 Mn, edges with 2 Ni, 2 Mn and 4 Am, and corners with 2 Mn and 6 Am.", "The formation energy is relative to Ni's fitted energy, Mn's fitted energy, distorted double hcp Am (antiferromagnetic in r²SCAN, unlike the real metal) and O₂'s fitted energy.", "The relaxed crystal is itself among the listed phases, one built by analogy with a form of Nd₄NiMn₃O₁₂.", "The lowest calculated mixture of competing phases rests on the fitted energy of Ni, with which that metal's compounds are usually off by 0.1 eV for each of its atoms, and seldom by over 0.3. Alloys and other metal-rich compounds of Ni are left out in r²SCAN+U, and one of them might lower the mixture.", "Occupations of the d shells' natural orbitals, out of 1 for each spin, with U = 1.7 eV on Mn and 2.4 eV on Ni: Ni, majority 1.00 × 2, 0.99, 0.98 × 2 and minority 0.99 × 3, 0.16, 0.15; Mn1, majority 1.00, 0.99 × 2, 0.93, 0.50 and minority 0.24, 0.16, 0.10, 0.08, 0.07; Mn2, majority 1.00, 0.99 × 2, 0.57, 0.51 and minority 0.29, 0.28, 0.14, 0.13, 0.11; Mn3, majority 1.00, 0.99 × 2, 0.91, 0.54 and minority 0.23, 0.16, 0.09, 0.08, 0.07.", "The electrons with a U may settle in several states, and this is the lowest that a search found in this cell.", "Any gap is under 0.05 eV, as the valence and conduction bands touch or nearly do. They are at most 0.01 eV apart. r²SCAN puts the filled 5f levels of americium too high and the empty ones too low, which can close a gap, and then makes its magnetic order unreliable.", "With spin–orbit coupling it has no gap, as the valence and conduction bands, of both spins together, overlap by at least 0.17 eV. Without it there is none, as they touch.", "The crystal comes out as a metal with its U, which suits insulators: a U favours moments, and an order of charges or orbitals that would open a gap can be missed.", "In r²SCAN+U, opposed spins were also started from a structure in which octahedra of Mn had been given a Jahn–Teller distortion. Of those five starts, the lowest that still had large spins opposed to each other relaxes to a state that is ferrimagnetic, and lies 17 meV per Ni or Mn or Am atom above the ground state.", "r²SCAN+U can leave a compound of trivalent Mn without a gap, and in another magnetic order, where the real one is an insulating antiferromagnet.", "No value is given for the states at the Fermi level with spin–orbit coupling, since the states vary too steeply with energy there for an average to describe them."]}, "run_times": {"relaxation_and_ground_state": ["r²SCAN+U single point, 81 runs (spin-polarised): from 27 s (20 atoms, 90 k-points, light settings) to 7.7 min (20 atoms, 392 k-points) on 16 vCPUs (Intel Xeon), summing to 1.8 h.", "r²SCAN+U single point, 6 runs (20 atoms, 24 k-points, spin-polarised, light settings): 51 to 56 s each on 4 vCPUs (Intel Xeon), summing to 5.4 min.", "r²SCAN+U search for the lowest filling of the orbitals, 2 runs (20 atoms, 12 k-points, spin-polarised, light settings): 46 s to 7.3 min each on 4 vCPUs (Intel Xeon).", "r²SCAN+U relaxation, 9 runs (20 atoms, spin-polarised): from 6.1 min (90 k-points, 9 steps) to 16 min (180 k-points, 12 steps) on 16 vCPUs (Intel Xeon), summing to 82 min.", "r²SCAN+U single point with band energies, 4 runs (20 atoms, 392 k-points, spin-polarised): from 4.8 min (bands at 30 k-points) to 6.0 min (bands at 234 k-points) on 16 vCPUs (Intel Xeon), summing to 21 min.", "r²SCAN+U single point with density of states (20 atoms, 90 k-points, 720-point k-mesh for the density of states, spin-polarised): 3.6 min on 16 vCPUs (Intel Xeon).", "r²SCAN+U+SOC single point with density of states (20 atoms, 90 k-points, 720-point k-mesh for the density of states): 29 min on 16 vCPUs (Intel Xeon).", "r²SCAN+U+SOC single point with band energies (20 atoms, 90 k-points, bands at 20 k-points): 14 min on 16 vCPUs (Intel Xeon).", "Together these used 70 vCPU-hours."]}}